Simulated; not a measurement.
{"step": "RhCl(CO)2* + AlH2* → Rh(CO)2* + AlH2Cl*", "face": "Rh(111)", "about": "Part of a network of reactions for the thermal atomic layer deposition of Rh on itself. The slab was cut from the crystal at rev-vdW-DF2's lattice (a = 3.811 Å), and is 6.6 Å thick, with its lowest 50% of atoms held. In rev-vdW-DF2's tests of this slab with Cl, CO and an adatom, a finer k-mesh than the energies' moved an energy of adsorption by up to 0.01 eV (0.6%), a wider cell (where the site was the same) by 0.04 eV (2.1%), and more held layers by 0.06 eV (3.0%), where the percentages are of those energies' mean size. The clean slab has no moment in rev-vdW-DF2, but r²SCAN+rVV10 has a magnetic state that is 3 meV an atom lower, which isn't used.", "method": "Plane-wave PAW DFT in our DFT code. rev-vdW-DF2 made the structures and vibrations, from starts that learned potentials proposed, and r²SCAN+rVV10, optB88-vdW and RPBE are single points on those structures. optB88-vdW is close kin to rev-vdW-DF2, so their agreement shows little, and RPBE has no dispersion, so it binds large fragments too weakly. A star marks what is adsorbed. Each fragment is alone in its cell on a clean face, where a film that grows is crowded and rough. Energies are electronic, with no zero-point energy unless they say so. The slab is Rh64, with its lowest 32 atoms held, in a cell of 1.01 nm² by 25 Å, with a dipole correction. Its k-mesh is 2×2 shifted for structures and 3×3 shifted for energies, which are extrapolated from a Gaussian smearing of 0.2 eV. Each energy had a search for lower electronic states. rev-vdW-DF2's also tested for a magnet, and the other methods have spin only where it found one. Wavenumbers are with the slab held still, so by the reduced mass the stretch of a bond to one of its atoms is too low, by up to about half where that atom is much the lighter. Reactants and products are each at their lowest found, and apart, from runs that aren't among those timed here. For a metal complex that any cycle doses, a whole silane, H2, O2, O3 and N2O, that is only among the forms in which it lands from the gas. Atoms count as bonded within 1.22 times the sum of their covalent radii plus 0.1 Å, and hollows of different stacking aren't told apart.", "search": "The learned potential PET-MAD began 36 scans and 80 guesses with the bonds half made, and refined the lowest, which it also tried at 24 other places. Another learned potential climbed from 32 copies of the lowest tops. DFT tried 3 of the lowest paths, and a lower one may exist. Moves between sites and conformers are taken to be faster than the step. One calculator jumped between all these structures, which is the likely cause of any warning on its trajectory's energy.", "known_errors": ["Against 15 barriers of small molecules on Ru, Rh, Ir and NiAl, derived from measurements (three are those of functionals that match molecular beams, one of them RPBE), the mean absolute error was 0.41 eV (46% of the mean size) in rev-vdW-DF2, 0.50 (55%) in r²SCAN+rVV10, 0.35 (39%) in optB88-vdW and 0.16 (18%) in RPBE. On average rev-vdW-DF2 put the 7 from the gas 0.56 eV (77%) too low, the 5 splittings on the surface 0.29 eV (31%) too low and the 3 recombinations 0.28 eV (22%) too high. In rev-vdW-DF2, 29 differences between them of over 0.2 eV (0.87 on average) were 58% off, and 86% had the right sign. So rev-vdW-DF2 missed our pass mark (0.2 eV and 25%, with differences under 50% off and 85% right in sign). RPBE met it. Trends between faces are barely tested. No measured case had a halogen, a precursor or a large ligand, or was on Mo or a silicide.", "In all 26 whole reactions that were checked against tabulated enthalpies (of metal halides, carbonyls and RuO₄), all four methods put the way from the gaseous precursor to the film too far uphill, by a mean 1.6 to 1.9 eV a molecule (47% to 57% of the mean size). Their spread doesn't show this error, and how it's shared among the steps is unknown.", "A random 162 steps were searched again on PET-MAD alone, about three times as hard and from another seed. In rev-vdW-DF2 its top was over 0.1 eV lower (about 14% of a typical barrier) in 24, and that much higher in 11. Only 10 of the lower ones were converged saddles that lead to the products, and those were at most 0.5 eV lower.", "As a test of the program alone, VASP made r²SCAN+rVV10 single points on the same structures for 1099 steps of smaller fragments without spin. Its barriers differed from our DFT code's by a mean 0.004 eV (0.6% of their mean size), and by at most 0.03."], "outcome": "On the lowest proposed path DFT couldn't converge this step's saddle, so the barrier is only an estimate, which may be too high or too low. The top is no stationary point: DFT relaxed it with its reacting coordinates held where PET-MAD's path was highest, and with springs on any other bond within the adsorbate that was about to part. ", "reaction_energy_eV": {"rev-vdW-DF2": -0.85, "r²SCAN+rVV10": -0.95, "optB88-vdW": -0.78, "RPBE": -1.04, "range": "0.26 eV, 29% of their mean size (0.17 eV without RPBE)", "signs": "agree"}, "in_rev-vdW-DF2": {"apart": {"RhCl(CO)2*": "Rh to 3 Rh; C to 1 Rh (×2); Cl to 2 Rh", "AlH2*": "Al to 3 Rh; H to 1 Rh", "AlH2Cl*": "Al to 3 Rh; H to 1 Rh (×2)", "Rh(CO)2*": "Rh to 3 Rh; C to 1 Rh; C to 3 Rh"}, "at_the_top": {"bonds_to_the_slab_Å": {"Rh1–Rh(s)": [2.46, 2.77, 2.78], "C2–Rh(s)": [1.95], "C4–Rh(s)": [1.96], "Cl6–Rh(s)": [2.51], "Al7–Rh(s)": [2.37, 2.37, 2.61], "H8–Rh(s)": [1.65], "H9–Rh(s)": [1.66]}, "own_bonds_Å": {"Rh1–C2": 2.01, "C2–O3": 1.18, "Rh1–C4": 2.0, "C4–O5": 1.18, "Cl6–Al7": 2.8, "Al7–H8": 1.89, "Al7–H9": 1.89}, "bader_charge_e": 0.36, "bader_charges_e": {"Rh1": 0.33, "C2": 0.83, "O3": -1.08, "C4": 0.84, "O5": -1.08, "Cl6": -0.55, "Al7": 1.71, "H8": -0.3, "H9": -0.34}, "work_function_eV": {"clean": 5.43, "with_it": 5.38}, "d_band_centre_of_the_bonded_atoms_when_clean_eV": -1.77, "largest_move_of_a_slab_atom_Å": 0.23, "wavenumbers_cm-1": "106i 43 58 61 68 92 105 165 179 207 217 225 304 374 383 386 394 408 439 452 486 709 802 1525 1669 1785 1807"}}, "notes": ["Past the top further bonds part, to give Rh(CO)2* + AlCl* + 2 H*, so the path doesn't end at the equation's products, and any backward rate follows only from detailed balance."], "doubts": ["Some of these results are doubtful; see the notes after them."], "notes_on_the_results": {"doubts": ["AlH2* is 0.18 eV higher in rev-vdW-DF2 in the lowest pose found with no bond past the usual limit.", "AlH2Cl* is 0.78 eV higher in rev-vdW-DF2 in the lowest pose found with no bond past the usual limit.", "Rh(CO)2* has a ligand that touches its Rh only by another atom than the usual C, which is 2.59 Å away."]}, "run_times": ["a search for a fragment's poses with the learned potential PET-MAD (70 atoms): 605 s on 16 vCPUs (AMD EPYC).", "a search for a step's saddles with the learned potential PET-MAD (73 atoms): 2,565 s on 16 vCPUs (Intel Xeon).", "rev-vdW-DF2 search for a saddle and its ends in our DFT code, with the learned potential PET-MAD choosing the steps (73 atoms): 12,501 s on 16 vCPUs (Intel Xeon).", "rev-vdW-DF2 relaxation of a slab in our DFT code (64 atoms): 27 s on 16 vCPUs (AMD EPYC).", "rev-vdW-DF2 single point on a slab in our DFT code, with a search for lower electronic states, 3 runs (64 to 73 atoms): 18 to 349 s each on 16 vCPUs (AMD EPYC).", "r²SCAN+rVV10 single point on a slab in our DFT code, with a search for lower electronic states, 2 runs (64 to 73 atoms): 101 to 148 s each on 16 vCPUs (AMD EPYC).", "optB88-vdW single point on a slab in our DFT code, with a search for lower electronic states, 2 runs (64 to 73 atoms): 40 to 49 s each on 16 vCPUs (AMD EPYC).", "RPBE single point on a slab in our DFT code, with a search for lower electronic states, 2 runs (64 to 73 atoms): 29 to 56 s each on 16 vCPUs (AMD EPYC, Intel Xeon).", "searches for saddles and their ends with a learned potential, and not DFT (73 atoms): 26 s on one shared H100.", "rev-vdW-DF2 force constants of an adsorbate by finite differences in our DFT code, 2 runs (73 atoms): 609 to 706 s each on 16 vCPUs (AMD EPYC)."]}